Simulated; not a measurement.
{"formula": "Fe2MnSb", "space_group": "Fm-3m", "property": "altermagnetism and spin splitting", "method": {"name": "r²SCAN", "program": "dft", "known_error": "Its classing of a given order agreed with a second analysis for all 137 antiferromagnets in our tests, so it is as sure as the calculated order and structure."}, "notes": ["The values leave out spin–orbit coupling.", "The remaining notes are on the crystal's structure and ground state.", "r²SCAN puts the magnetic metals Cr, Fe and Co too low in energy beside many of their compounds, so one that has been made can seem unstable, most of all where that element is among its competing phases.", "A non-collinear magnetic order, of which none was calculated, may be lower.", "r²SCAN can give a metal moments that are too large, or that the real one lacks, and can choose the wrong order."], "caution": "The crystal's structure or ground state is in some doubt; see the notes after the results.", "structure": {"cell": {"a": 6.064}, "sites": [["Fe", "8c", 0.25, 0.25, 0.25], ["Mn", "4a", 0, 0, 0], ["Sb", "4b", 0.5, 0.5, 0.5]], "relaxed_in": "r²SCAN", "starting_structure": "a calculated one from the Alexandria database"}, "values": {"is_altermagnet": false, "largest_spin_moment_within_a_sphere_μB": 3.43}, "ground_state": {"method": "r²SCAN", "program": "dft", "energy_above_hull_meV_per_atom": 282, "magnetic_order": "antiferromagnetic"}, "notes_on_the_results": {"notes": ["In the calculated order, spins are opposed in half of the Fe–Mn pairs at 2.63 Å and in 1/3 of the Fe–Fe pairs at 3.03 Å. The real crystal's pattern can be another.", "It isn't an altermagnet, since a translation takes one spin's atoms to the other's, which makes the two spins' bands the same at every k-point. None of the orders that were searched is one.", "The remaining notes are on the crystal's structure and ground state.", "In its magnetic order, a distortion strains the crystal by up to 1.3% and shifts atoms by up to 0.07 Å, which is averaged out in the structure that is given."]}}